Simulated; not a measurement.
{"formula": "K5AgO2Se", "space_group": "P4/mmm", "property": "band gap", "method": {"name": "HSE06, without phonons or spin–orbit coupling, but for the values that name the coupling", "program": "dft", "known_error": "In our tests on 80 compounds of Cu or Ag, HSE06 missed the measured gap by 0.35 eV on average, and was usually too narrow."}, "values": {"band_gap_eV": 2.83, "gap_type": "indirect", "valence_top_at": "Z", "conduction_bottom_at": "Γ", "least_direct_gap_eV": 2.91, "least_direct_gap_at": "Γ", "band_gap_with_spin_orbit_eV": 2.79}, "structure": {"cell": {"a": 5.222, "c": 9.167}, "sites": [["K", "1a", 0, 0, 0], ["K", "4i", 0, 0.5, 0.2457], ["Ag", "1b", 0, 0, 0.5], ["O", "2g", 0, 0, 0.2815], ["Se", "1c", 0.5, 0.5, 0]], "relaxed_in": "r²SCAN+rVV10", "starting_structure": "a calculated one from the Open Quantum Materials Database"}, "ground_state": {"method": "r²SCAN+rVV10", "program": "dft", "energy_above_hull_meV_per_atom": 0, "band_gap_eV": 1.74, "magnetic_order": "none"}, "notes_on_the_results": {"notes": ["The gap with spin–orbit coupling is HSE06's, less the 0.04 eV that the coupling takes from the gap in r²SCAN on this structure."]}, "run_times": {"this_property": ["HSE06 single point with band energies (9 atoms, 75 k-points, bands at 4 k-points): 17 s on 16 vCPUs (AMD EPYC).", "r²SCAN single point, 2 runs (9 atoms): 10 s (36 k-points) and 10 s (150 k-points) on 4 vCPUs (Intel Xeon).", "r²SCAN single point with band energies, 2 runs (9 atoms, 36 k-points): 8 s (bands at 17 k-points) and 19 s (bands at 45 k-points) on 4 vCPUs (Intel Xeon).", "r²SCAN+SOC single point with band energies (9 atoms, 36 k-points, with a search for the band edges over many further k-points): 8 s on 16 vCPUs (AMD EPYC).", "Together these used 9.8 vCPU-minutes.", "Of these, the runs added for a study of the band edges with spin–orbit coupling (methods run: r²SCAN, r²SCAN+SOC) used 5.3 vCPU-minutes.", "A calculation may also rest on runs that weren't added for it."]}}